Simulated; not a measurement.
{"formula": "Sc3Co2Sn4", "space_group": "C2/m", "property": "Mössbauer parameters", "of": {"nucleus": "119Sn"}, "method": {"name": "r²SCAN", "program": "dft", "known_error": "In our tests its isomer shifts missed 27 measured ones by 0.12 mm/s on average, and its splittings were typically a quarter off, and too large for tin(II)."}, "notes": ["The parameters are for atoms at rest. Velocities are for the γ ray of 23.87 keV. The splitting has the sign of eQVzz, for the excited level's tabulated quadrupole moment Q of −132 mb (Stone, IAEA, INDC(NDS)-0833, 2021). A site's number counts its element's sites in the structure's order.", "The hyperfine field rests on the calculated magnetic order, leaves out its orbital and dipolar parts, and isn't given as a value. At Sb in Pd₂MnSb it was 15% too large (Phys. Rev. C 13, OSTI 7362589).", "The isomer shift is against CaSnO₃ or SnO₂, from the density at the nucleus by a straight line that is fitted to the measured shifts of 27 sites. How well it ranks similar crystals hasn't been tested.", "Spin–orbit coupling is left out, which can move the gradients at and beside Sn. In our tests it moved some heavy elements' by next to nothing, and Bi's in Bi₂Se₃ by over half.", "The gradients are those of the magnetic state, whose order, uneven filling of the orbitals or slight distortion can give a site a gradient or an asymmetry that the structure's symmetry forbids.", "The remaining notes are on the crystal's structure and ground state.", "r²SCAN puts the magnetic metals Cr, Fe and Co too low in energy beside many of their compounds, so one that has been made can seem unstable, most of all where that element is among its competing phases.", "r²SCAN can give a metal moments that are too large, or that the real one lacks, and can choose the wrong order."], "caution": "The crystal's structure or ground state is in some doubt; see the notes after the results.", "structure": {"cell": {"a": 10.803, "b": 4.341, "c": 8.307, "beta": 109.35}, "sites": [["Sc", "2a", 0, 0, 0], ["Sc", "4i", 0.3582, 0, 0.3234], ["Co", "4i", 0.3038, 0, 0.6197], ["Sn", "4i", 0.0769, 0, 0.382], ["Sn", "4i", 0.3028, 0, 0.9246]], "relaxed_in": "r²SCAN", "starting_structure": "a calculated one from the Alexandria database"}, "values": {"sites": {"Sn1": {"isomer_shift_mm_per_s": 1.74, "quadrupole_splitting_mm_per_s": -1.23, "Vzz_1e21_V_per_m2": 13.9, "asymmetry": 0.65, "Vzz_axis": "at 67° to its shortest bond (to Co)", "contact_hyperfine_field_T": null}, "Sn2": {"isomer_shift_mm_per_s": 1.89, "quadrupole_splitting_mm_per_s": 1.38, "Vzz_1e21_V_per_m2": -16.0, "asymmetry": 0.48, "Vzz_axis": "at 37° to its shortest bond (to Co)", "contact_hyperfine_field_T": null}}, "mean_isomer_shift_mm_per_s": 1.81}, "ground_state": {"method": "r²SCAN", "program": "dft", "energy_above_hull_meV_per_atom": 58, "magnetic_order": "antiferromagnetic"}, "notes_on_the_results": {"notes": ["At Sn1 the calculation gives a contact hyperfine field of size 2.4 T.", "At Sn2 the calculation gives a contact hyperfine field of size 3.8 T.", "By Löwdin's projections, Sn1's valence shell holds 1.43 s and 3.22 p electrons, of which the p orbital along the axis of Vzz holds 0.95 electrons, and the two across it 1.13 each on average; Sn2's valence shell holds 1.43 s and 3.10 p electrons, of which the p orbital along the axis of Vzz holds 1.19 electrons, and the two across it 0.96 each on average. These counts move charge from anions to cations, so they compare only between sites with like neighbours, and to about 0.03 electron. In our tests such counts followed large changes of a gradient, but not always those of about 10%. In a few test crystals an s electron was worth about +3.6 mm/s of shift, and a p electron −0.4.", "The remaining notes are on the crystal's structure and ground state.", "In its magnetic order, a distortion shifts atoms by up to 0.01 Å, which is averaged out in the structure that is given."]}, "run_times": {"this_property": ["r²SCAN single point with electric field gradients, 2 runs (18 atoms, spin-polarised): 1.8 min (270 k-points) and 8.5 min (540 k-points) on 16 vCPUs (AMD EPYC).", "r²SCAN single point (18 atoms, 288 k-points, spin-polarised): 4.4 min on 16 vCPUs (AMD EPYC).", "Together these used 3.9 vCPU-hours."]}}